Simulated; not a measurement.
{"formula": "CrPaTiO6", "space_group": "P-31c", "property": "band gap", "method": {"name": "HSE06, without phonons or spin–orbit coupling, but for the values that name the coupling", "program": "dft", "known_error": "In our tests on 44 magnetic insulators of 3d metals, HSE06 missed the measured gap, mostly an edge of absorption, by 0.7 eV on average, and was usually too wide."}, "notes": ["The least direct gap is taken within one spin.", "HSE06's band edges were sought on its k-mesh, at points where the ground state's bands lie at or near their edges, and where its own levels pointed to a narrower gap. So a place that symmetry doesn't fix is usually taken from those bands, and is only rough.", "Excitations within a partly filled d shell can absorb light far below this gap.", "That is with the moments along c, and is only an estimate, since a magnet's band edges may be other states in the two methods.", "Coordinates of k are in the reciprocal axes of the conventional cell.", "The remaining notes are on the crystal's structure and ground state.", "Few compounds of Pa have been made, so a missing competing phase is likelier than usual.", "r²SCAN+U can choose the wrong magnetic order, or give one to a crystal that really has none."], "caution": "The crystal's structure or ground state is in some doubt; see the notes after the results.", "values": {"band_gap_eV": 3.15, "gap_type": "indirect", "valence_top_at": "near k = (0.64, −0.32, 0.26)", "conduction_bottom_at": "Γ", "least_direct_gap_eV": 3.31, "least_direct_gap_at": "Γ", "band_gap_with_spin_orbit_eV": 3.15, "sizes_of_the_largest_moments_within_atomic_spheres_μB": {"Cr": 2.54}}, "structure": {"cell": {"a": 5.339, "c": 8.437}, "sites": [["Cr", "2b", 0, 0, 0], ["Pa", "2c", "1/3", "2/3", 0.25], ["Ti", "2d", "2/3", "1/3", 0.25], ["O", "12i", 0.03, 0.3437, 0.6266]], "relaxed_in": "r²SCAN+U (U = 1 eV on Cr and 1.4 eV on Ti)", "starting_structure": "a calculated one from the Alexandria database"}, "ground_state": {"method": "r²SCAN+U", "program": "dft", "energy_above_hull_meV_per_atom": 219, "band_gap_eV": 1.99, "band_gap_with_spin_orbit_eV": 1.99, "magnetic_order": "ferromagnetic", "kind_of_order_is_decided_in_this_method": false}, "notes_on_the_results": {"notes": ["Both edges belong to the majority spin.", "Spin–orbit coupling doesn't change the gap in r²SCAN+U on this structure, and so is taken not to change HSE06's.", "The remaining notes are on the crystal's structure and ground state.", "The magnetic order is undecided, since the lowest states are too close to rank with confidence.", "The gap depends on the order: in r²SCAN+U and on the same k-points, another state, with opposed spins and no net moment, has a gap that is 0.18 eV wider."]}, "run_times": {"this_property": ["HSE06 single point with band energies (18 atoms, 48 k-points, bands at 3 k-points, spin-polarised): 3.5 min on 16 vCPUs (Intel Xeon)."]}}